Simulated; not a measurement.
{"formula": "TiGa2Al", "space_group": "I4/mmm", "property": "electric field gradients and quadrupole couplings", "method": {"name": "r²SCAN", "program": "dft", "known_error": "In our tests on 74 crystals, 83 quadrupole couplings of various elements lay typically 10% from the measured ones, and within 25% four times in five, though small ones can be far off."}, "notes": ["The gradients are for atoms at rest. Vzz is the tensor's principal value of largest size. A coupling is the size of eQVzz/h, for the isotope's tabulated quadrupole moment Q (Stone, IAEA, INDC(NDS)-0833, 2021)."], "caution": "Some of these results are doubtful; see the notes after them.", "structure": {"cell": {"a": 3.795, "c": 8.51}, "sites": [["Ti", "2a", 0, 0, 0], ["Ga", "4d", 0, 0.5, 0.25], ["Al", "2b", 0, 0, 0.5]], "relaxed_in": "r²SCAN", "starting_structure": "a calculated one from the Open Quantum Materials Database"}, "values": {"sites": {"Ti": {"Vzz_1e21_V_per_m2": -1.19, "asymmetry": 0.0, "isotope": "49Ti", "quadrupole_coupling_size_MHz": 7.1, "highest_NQR_line_MHz": 1.52}, "Ga": {"Vzz_1e21_V_per_m2": -4.46, "asymmetry": 0.0, "isotope": "69Ga", "quadrupole_coupling_size_MHz": 18.4, "highest_NQR_line_MHz": 9.22}, "Al": {"Vzz_1e21_V_per_m2": 3.53, "asymmetry": 0.0, "Vzz_axis": "along c", "isotope": "27Al", "quadrupole_coupling_size_MHz": 12.5, "highest_NQR_line_MHz": 3.76}}}, "ground_state": {"method": "r²SCAN", "program": "dft", "energy_above_hull_meV_per_atom": 48, "magnetic_order": "none"}, "notes_on_the_results": {"notes": ["By Löwdin's projections, Al's p orbital along the axis of Vzz holds 0.52 electrons, and the two across it 0.74 each on average. These counts move charge from anions to cations, so they compare only between sites with like neighbours, and to about 0.03 electron. In our tests such counts followed large changes of a gradient, but not always those of about 10%.", "At Ti and Ga, a coarser mesh of k-points may change the gradient by up to a quarter, or by 0.04 × 10²¹ V/m² where it is small.", "The remaining notes are on the crystal's structure and ground state.", "The crystal lies 48 meV per atom above another structure of this formula, one from OQMD in space group I-4m2."]}, "run_times": {"this_property": ["r²SCAN single point with electric field gradients (4 atoms, 16,200 k-points): 13 s on 16 vCPUs (Intel Xeon).", "r²SCAN single point with electric field gradients (4 atoms, 6,912 k-points): 30 s on 4 vCPUs (Intel Xeon).", "r²SCAN single point (4 atoms, 3,888 k-points): 24 s on 4 vCPUs (Intel Xeon).", "Together these used 7.1 vCPU-minutes."]}}